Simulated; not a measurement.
{"film": "amorphous In–Ga oxide (In:Ga = 1:1)", "defect": "one added H", "method": "Plane-wave PAW DFT in VASP 6.6.1, with the potentials In_d, Ga_d_GW, Zn, O and H, at 450 eV, in a periodic amorphous cell of about 72 metal atoms, made self-consistent at the one k-point (¼, ¼, ¼). Each run begins with a rough one in PBEsol, which in a charged cell gives a BRMIX warning, as it starts from neutral atoms. Every run is a single point at a structure that r²SCAN relaxed in our DFT code, in a cell that a learned potential had quenched. A defect's structure is a minimum from a search about one site. It needn't be the lowest there, nor its charge the stable one. The cell has one defect for about 100 O, and a uniform background cancels any charge. Its O are matched to the perfect film's by the least movement, which also names any vacant site, and a distance from the defect is from the nearest of that site and its H. r²SCAN and LAK are meta-GGAs, and HSE06 is a screened hybrid. A quadrupole coupling, as NMR sees it, is C_Q = eQV_zz/h, where V_zz is the largest principal value in size of the electric field gradient at the nucleus, with the atoms at rest and no spin. η is that tensor's asymmetry, from 0 to 1, and near 1 the sign of C_Q means little. Q is 2.85783 for ²H, −25.58 for ¹⁷O, 772 for ¹¹⁵In, 107 for ⁷¹Ga and 122 for ⁶⁷Zn, in mb (Pyykkö, Mol. Phys. 116, 1328, 2018), the last good to 8%. The cores are frozen, so their polarisation is left out. The atoms described are any H, any hydroxyl's O, the nearest metal to any H on metal and, where electrons are trapped, the nearby metal or pair of metals whose spheres gain most s electrons in r²SCAN. Beside an H, those must also match the metals that hold the electrons in our DFT code. If that leaves no O or no metal, the most changed one is added, which is that within 4 Å whose 1s level the defect moves most, up or down. In, Ga and Zn count as bonded to O within 2.65, 2.35 and 2.5 Å, and to H within 2.45, 2.2 and 2.25, and H to O within 1.3.", "film's_making": "The film is modelled by 8 cubic, periodic and stoichiometric cells of 180 atoms, with no surface and no hydrogen of their own. A learned potential cooled each from a melt, at 10 K/ps from 1,900 to 700 K, at no pressure. r²SCAN relaxed the cells to zero pressure, though a cube keeps a shear stress of about 1 GPa, and aged them: it put a vacancy (neutral, and +2) or a proton at each O, or a hydride beside each metal atom, relaxed, undid that and relaxed again, and kept any form that was over 0.04 eV lower with no O–O or metal–metal bond. A wider search can still find lower ones. A sputtered or ALD film isn't made so, and its structure may differ.", "known_errors": "Against PySCF's r²SCAN with all electrons in 11 small molecules, the gradients at In, Ga and Zn were on average 10 to 12% too small with the usual potentials, and 2 to 4% with semicore ones, which free the next s and p shells. With either they were about 4% too small at O, and 3% too large at H. In four cells of amorphous InGaZnO₄, semicore potentials raised In's by 10%, Ga's by 9% and Zn's by 4%. No value here is corrected for that. In five defects' cells with the usual potentials, a cutoff of 600 eV or four k-points moved an element's in r²SCAN by under 1% on average. No larger cell was tried, and no second code has repeated a film.", "lab_check": "Against seven measured couplings of Zn, Ga and O in crystalline oxides and hydroxides, r²SCAN's median miss was 20%, which misses our bar of 15%, LAK's 20% and HSE06's 18%. r²SCAN's were 20 to 26% too small at three Ga, 43% at the one Zn, and up to 17% too large at three O. With semicore potentials, which we tried afterwards, its median miss was 18%. We found none at In or H, or in a film.", "series": "Quadrupole couplings: added H atoms in amorphous In–Ga oxide (In:Ga = 1:1)", "cell": {"name": "cell 4, site 131", "atoms_with_no_defect": "In36 Ga36 O108", "side_Å": 13.31, "film's_density_g/cm³": 6.02}, "charge": "−1", "hydrogen_is": "H on metal", "atoms_within_4_Å_of_the_defect_or_described_below,_by_their_numbers_in_this_cell,_xyz_in_Å": "H 180: 0.00 0.00 0.00; In 29: -0.68 1.68 -0.23; Ga 54: 0.71 0.43 2.19; O 90: -0.09 -1.26 2.19; O 137: 2.20 -0.41 1.48; O 80: 0.35 2.11 1.68; O 100: -2.60 0.87 0.66; O 103: 0.99 2.26 -1.41; Ga 61: 1.33 -2.21 1.24; O 131: -1.69 1.22 -2.05; O 115: -2.32 -1.83 -0.05; In 35: -2.18 -0.91 1.80; O 132: 1.22 -0.56 -2.79; Ga 48: 2.01 0.99 -2.25; In 10: -0.98 -3.06 -1.02; O 143: 2.26 -2.56 -0.38; In 7: -3.20 -0.02 -1.34; O 117: 0.01 -3.54 0.80; O 105: 3.42 0.46 -1.21; O 121: -1.74 3.51 0.16; O 150: -1.63 0.15 3.58; In 15: 3.80 0.66 0.83", "about_this_form": ["This form came from a search for H on metal, which usually isn't the lowest at this charge: in r²SCAN a hydroxyl beside a metal–metal bond is often lower."], "nuclei": [{"nucleus": "²H of atom 180", "is": "an H on metal", "neighbours_(and_how_many_O_each_metal_has)": "In at 1.83 Å (5 O); nearest O at 2.53 and 2.68 Å", "C_Q_MHz": {"r²SCAN": 0.042, "LAK": 0.044, "HSE06": 0.043}, "η": {"r²SCAN": 0.17, "LAK": 0.16, "HSE06": 0.17}}, {"nucleus": "¹⁷O of atom 150", "is": "the most changed O within 4 Å", "neighbours_(and_how_many_O_each_metal_has)": "Ga at 1.82 Å (4 O), In at 2.11 Å (6 O), In at 2.14 Å (5 O)", "from_the_defect_Å": 3.94, "in_the_perfect_film": "Ga at 1.85 Å (4 O), In at 2.15 Å (5 O), In at 2.15 Å (5 O)", "moved_from_there_Å": 0.23, "in_the_perfect_film_in_r²SCAN": {"C_Q_MHz": 3.83, "η": 0.08}, "C_Q_MHz": {"r²SCAN": 4.4, "LAK": 4.01, "HSE06": 4.62}, "η": {"r²SCAN": 0.02, "LAK": 0.04, "HSE06": 0.0}}, {"nucleus": "¹¹⁵In of atom 29", "is": "the nearest metal to an H on metal", "neighbours": "O at 2.12, 2.13, 2.15, 2.22 and 2.26 Å; H at 1.83 Å; nearest metal Ga at 3.06 Å", "from_the_defect_Å": 1.83, "in_the_perfect_film": "O at 2.09, 2.09, 2.09, 2.13 and 2.17 Å; nearest metal Ga at 3.21 Å", "moved_from_there_Å": 0.19, "in_the_perfect_film_in_r²SCAN": {"C_Q_MHz": 254, "η": 0.13}, "C_Q_MHz": {"r²SCAN": -174, "LAK": -175, "HSE06": -184}, "η": {"r²SCAN": 0.41, "LAK": 0.4, "HSE06": 0.41}}], "other_atoms_within_4_Å": {"columns": "the atom (and its neighbours), its distance from the defect in Å, C_Q in MHz in the perfect film in r²SCAN, the same here in r²SCAN, LAK and HSE06, and η here in r²SCAN", "rows": ["Ga 54 (4 O) 2.34 22.6 -24.6 -24.7 -25.7 0.20", "O 90 (In2Ga2, was InGa2) 2.53 2.87 2.51 2.39 2.61 0.25", "O 137 (In2Ga2) 2.68 2.62 3.25 3.08 3.34 0.38", "O 80 (In2Ga) 2.72 5.54 5.02 4.65 5.25 0.81", "O 100 (In4) 2.82 -1.72 -2.49 -2.30 -2.62 0.97", "O 103 (InGa2) 2.84 5.71 5.14 4.76 5.38 0.31", "Ga 61 (5 O) 2.86 6.6 11.4 11.5 11.7 0.52", "O 131 (In2Ga) 2.92 4.92 4.87 4.47 5.15 0.89", "O 115 (In4) 2.96 -3.30 -3.58 -3.31 -3.75 0.53", "In 35 (5 O) 2.97 237 -218 -216 -230 0.55", "O 132 (In2Ga) 3.10 4.24 4.78 4.42 5.00 0.49", "Ga 48 (4 O) 3.17 5.3 -8.8 -8.6 -9.1 0.43", "In 10 (4 O) 3.37 -318 -334 -331 -356 0.67", "O 143 (In2Ga) 3.44 6.43 6.58 6.16 6.85 0.26", "In 7 (6 O) 3.47 -179 -196 -195 -208 0.31", "O 117 (InGa2) 3.63 6.48 6.87 6.47 7.08 0.38", "O 105 (InGa2) 3.66 5.29 5.25 4.88 5.47 0.33", "O 121 (In3) 3.92 5.52 5.87 5.41 6.16 0.65", "In 15 (5 O) 3.95 -178 183 180 191 0.81"]}, "run_times": ["r²SCAN ground state, with core levels and field gradients, in VASP, 2 runs (180 to 181 atoms): 800 to 933 s each on 16 vCPUs (AMD EPYC).", "LAK ground state, with core levels and field gradients, in VASP (181 atoms): 1,092 s on 16 vCPUs (AMD EPYC).", "HSE06 ground state, with core levels and field gradients, in VASP (181 atoms): 3,467 s on 16 vCPUs (Intel Xeon)."]}